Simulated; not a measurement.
{"material": "amorphous SiO₂/largely crystalline HfO₂ with an oxide layer of 75% Ga and 25% Be", "family": "dipole layers between amorphous silica and largely crystalline hafnia", "design": {"dopant": "Be", "codopant": "Ga", "share": 75}, "added_cations_1e14_per_cm2": {"Be": 1.81, "Ga": 5.44}, "method": "Learned potentials made this structure. NEP89 quenched the two films, and PET-MAD relaxed them, and then, with every mass set to 25 u, melted the middle of the stack at 5000 K, held it at 3200 K for 4.5 ps, cooled it to 1400 K in 9 ps and then to 100 K, and relaxed it. r²SCAN at 500 eV (PAW, Γ point, dipole correction) then relaxed it for up to 12 steps, towards 0.12 eV/Å. Atoms tagged 0 stayed where the potentials put them, and those tagged 2 moved as one body. The undoped stacks' and crystalline oxides' values were calculated beforehand in the DFT code, with the same PAW files. A threshold shift is the vacuum step of a blank, which is the same stack with a layer of HfO₂, less this stack's.", "check_against_measurements": "This method missed its check: for six elements, differences between mean shifts were 0.32 V off, where 0.25 was allowed and predicting no change gives 0.44. That supports a large change's direction, and not its size. The other quantities are unchecked. No measured shift was compared for Be. No measured shift was compared for Ga.", "limits": "There is no silicon channel, gate metal or fixed charge, and the layer was put at the interface by hand. The potentials have no explicit long-range electrostatics. PET-MAD's energies favour large dipoles more than r²SCAN's do, so it probably exaggerates differences between layers. The slab's free faces can set its gap. The melt's height is fixed by an assumed volume for each oxide, which the added thickness mostly repeats.", "note": "This is one small glass. Its step scatters from glass to glass by 0.6 to 1.2 V, depending on the layer, so only the mean of many is a prediction. A state's shares are as the DFT code divides it among the atoms, and another division would give other shares.", "zero_of_the_shifts": "The blank only adds HfO₂ to HfO₂, which should shift nothing, yet its vacuum step lies 0.26 ± 0.05 V from that of the stack with no layer, for an unknown cause. So the zero of these shifts is unsure by about that much, and those from the blank were mostly more negative than the measured ones.", "threshold_shift_of_all_cells_V": {"mean": 0.163, "standard_error": 0.08, "cells": 128, "mean_from_the_stack_with_no_layer": 0.428}, "r2SCAN": {"vacuum_step_hafnia_less_silica_eV": 0.056, "slab_gap_eV": 3.044, "highest_filled_state_shares": {"Si": 0.0, "O": 0.95, "Hf": 0.05, "Ga": 0.0, "Be": 0.0}, "lowest_empty_state_shares": {"Si": 0.06, "O": 0.57, "Hf": 0.03, "Ga": 0.33, "Be": 0.01}, "threshold_shift_V": -1.428, "largest_force_left_eV_per_angstrom": 1.615, "dopants": {"Be": {"effective_coordination_number": 3.3, "oxygen_bond_angstrom": 1.58, "share_of_its_oxygens_on_Si": 0.33, "share_of_its_oxygens_on_Hf": 0.5}, "Ga": {"effective_coordination_number": 3.83, "oxygen_bond_angstrom": 1.853, "share_of_its_oxygens_on_Si": 0.4, "share_of_its_oxygens_on_Hf": 0.5}}, "Si_O_Si_bridges": 42, "oxygens_on_one_Si": 12, "O_O_bonds": 0}, "structure_from_the_learned_potentials": {"cell_angstrom": [10.5, 10.5, 28.0], "elements": "Si Si Si O Si O Si O O O O Si Si Si Si O O Si O Si Si O O Si O Si O O Si O O Si O Si O Si Si O Si Si Si O O O O O O O O Si O O O O Si O O O O O O O O O O O O O O O O O O Hf Hf O O O O O O O O O Hf O O O O O O O O Hf O O O Hf O Hf O O Hf O Hf Hf Hf O O O Hf O O Hf Hf O O Hf O O Hf Hf O O O Hf Hf O O Hf Hf O Hf O O O O Hf Hf O O Hf O O O Ga O Ga O Ga O Ga Ga Be O Be Ga O O O O O O", "tags": "1011110001110111010111011010011010000100011100000101010010010000010101112111121121112221222121112212112211222222221122221121211112112121121212211111111111111111111", "positions_angstrom": [[2.945, 7.864, 12.399], [4.583, 10.281, 6.009], [4.541, 6.276, 10.299], [0.537, 0.242, 11.08], [9.266, 6.16, 15.87], [8.441, 3.815, 9.96], [7.96, 3.932, 8.395], [3.571, 0.845, 5.251], [2.392, 4.998, 7.513], [2.347, 1.445, 12.156], [5.734, 7.004, 9.502], [8.527, 6.337, 11.734], [2.43, 1.911, 5.768], [2.154, 0.213, 11.097], [4.606, 3.224, 10.268], [2.923, 0.648, 9.722], [4.439, 0.126, 7.612], [1.879, 2.95, 11.719], [9.932, 1.533, 7.268], [9.464, 3.679, 11.226], [9.588, 10.181, 10.69], [4.323, 7.032, 11.76], [4.771, 2.489, 8.79], [7.952, 9.022, 13.08], [5.075, 4.762, 10.36], [3.667, 1.329, 8.414], [3.123, 6.432, 9.606], [2.744, 3.464, 5.34], [8.448, 7.494, 6.566], [8.764, 7.665, 12.647], [5.19, 8.537, 15.633], [3.612, 7.319, 6.296], [3.525, 8.225, 13.874], [7.721, 10.218, 5.828], [0.664, 5.128, 5.648], [2.115, 6.365, 8.345], [6.062, 6.389, 8.035], [0.455, 3.116, 10.931], [2.249, 4.91, 5.888], [8.604, 1.15, 8.121], [9.87, 1.815, 5.664], [3.039, 3.386, 10.681], [10.027, 8.763, 10.092], [8.685, 6.633, 10.136], [9.361, 3.34, 5.326], [0.924, 1.578, 5.199], [7.606, 2.42, 7.936], [9.434, 7.773, 7.844], [8.337, 8.736, 5.526], [9.862, 7.373, 9.309], [4.711, 6.505, 7.175], [5.541, 2.331, 11.214], [7.852, 10.403, 7.44], [8.478, 10.08, 11.91], [9.651, 4.77, 6.07], [9.295, 4.494, 7.643], [0.693, 6.478, 9.12], [6.132, 10.405, 5.482], [3.072, 6.178, 5.24], [9.644, 5.144, 11.941], [4.128, 8.732, 5.71], [7.008, 7.414, 7.26], [8.808, 6.131, 5.736], [6.715, 4.896, 8.024], [2.352, 7.602, 7.306], [9.34, 4.825, 16.802], [8.712, 0.802, 5.084], [2.692, 9.242, 11.571], [2.51, 1.845, 7.395], [8.919, 0.747, 9.655], [7.055, 5.794, 12.079], [1.716, 6.86, 12.52], [8.807, 1.698, 22.842], [3.552, 7.045, 18.832], [8.643, 10.306, 18.742], [2.296, 7.115, 17.082], [2.044, 10.182, 16.823], [8.777, 3.449, 20.888], [9.432, 2.239, 16.488], [8.715, 2.677, 12.267], [1.123, 8.684, 22.916], [7.15, 0.259, 16.637], [6.978, 3.939, 18.184], [1.725, 3.842, 13.084], [4.932, 5.186, 21.372], [8.811, 8.69, 22.852], [8.774, 10.437, 20.896], [4.682, 5.233, 19.336], [6.052, 3.439, 21.076], [3.562, 1.69, 22.854], [8.78, 6.948, 20.886], [4.67, 1.726, 19.297], [0.807, 6.942, 21.086], [3.065, 3.386, 18.851], [10.004, 10.272, 17.146], [10.058, 1.72, 19.061], [3.563, 8.681, 22.842], [7.521, 6.939, 22.468], [2.186, 1.517, 18.732], [10.187, 5.194, 21.373], [6.706, 2.646, 15.891], [7.863, 6.917, 15.669], [7.516, 3.444, 22.468], [3.528, 6.92, 20.894], [7.088, 8.69, 16.254], [3.484, 10.39, 18.794], [10.187, 8.689, 21.385], [3.522, 10.443, 20.897], [3.523, 3.43, 20.888], [3.561, 5.177, 22.848], [10.188, 1.692, 21.38], [1.12, 1.692, 22.91], [1.118, 5.192, 22.906], [7.519, 10.441, 22.476], [5.955, 1.923, 17.62], [4.402, 2.84, 14.063], [0.8, 3.442, 21.09], [2.272, 10.437, 22.485], [6.372, 8.687, 22.9], [0.801, 10.439, 21.102], [8.849, 3.369, 18.526], [3.827, 6.843, 15.529], [6.366, 5.19, 22.897], [10.093, 8.878, 19.253], [8.808, 5.198, 22.839], [0.756, 5.402, 17.715], [7.998, 1.393, 15.311], [4.501, 0.536, 17.093], [7.548, 1.578, 18.805], [2.271, 6.934, 22.479], [0.766, 8.718, 17.653], [7.549, 8.762, 18.122], [4.931, 1.691, 21.378], [10.03, 4.952, 19.209], [6.369, 1.697, 22.901], [6.654, 1.308, 13.62], [4.895, 6.495, 17.185], [4.939, 8.685, 21.375], [0.732, 1.52, 17.231], [6.046, 10.44, 21.091], [1.329, 3.528, 17.492], [2.271, 3.438, 22.477], [6.053, 6.936, 21.077], [2.253, 5.332, 19.027], [5.052, 5.904, 14.356], [3.288, 0.569, 15.697], [2.075, 1.962, 15.538], [5.564, 4.911, 17.77], [4.39, 3.49, 17.317], [1.121, 5.57, 13.685], [8.222, 9.634, 14.567], [2.875, 3.439, 14.687], [5.887, 6.739, 13.051], [4.833, 9.201, 14.235], [10.261, 7.128, 16.817], [5.101, 1.536, 13.97], [7.013, 2.221, 12.144], [2.417, 5.243, 15.089], [6.322, 8.588, 13.144], [2.224, 8.742, 19.031], [4.712, 8.72, 19.202], [4.36, 0.181, 14.265], [10.056, 5.872, 14.492]]}, "structure_after_r2SCAN": {"cell_angstrom": [10.5, 10.5, 28.0], "elements": "Si Si Si O Si O Si O O O O Si Si Si Si O O Si O Si Si O O Si O Si O O Si O O Si O Si O Si Si O Si Si Si O O O O O O O O Si O O O O Si O O O O O O O O O O O O O O O O O O Hf Hf O O O O O O O O O Hf O O O O O O O O Hf O O O Hf O Hf O O Hf O Hf Hf Hf O O O Hf O O Hf Hf O O Hf O O Hf Hf O O O Hf Hf O O Hf Hf O Hf O O O O Hf Hf O O Hf O O O Ga O Ga O Ga O Ga Ga Be O Be Ga O O O O O O", "tags": "1011110001110111010111011010011010000100011100000101010010010000010101112111121121112221222121112212112211222222221122221121211112112121121212211111111111111111111", "positions_angstrom": [[3.151, 7.944, 12.5], [4.583, 10.281, 6.009], [4.537, 6.332, 10.272], [0.676, 0.247, 11.074], [9.809, 6.179, 16.069], [8.532, 3.809, 9.945], [7.96, 3.932, 8.395], [3.571, 0.845, 5.251], [2.392, 4.998, 7.513], [2.469, 1.461, 12.216], [5.745, 7.041, 9.483], [8.622, 6.35, 11.679], [2.43, 1.911, 5.768], [2.281, 0.238, 11.151], [4.613, 3.248, 10.248], [2.998, 0.633, 9.741], [4.439, 0.126, 7.612], [1.966, 2.959, 11.786], [9.932, 1.533, 7.268], [9.452, 3.73, 11.316], [9.736, 10.202, 10.647], [4.436, 7.069, 11.747], [4.771, 2.489, 8.79], [8.154, 9.02, 13.034], [5.007, 4.812, 10.307], [3.667, 1.329, 8.414], [3.111, 6.53, 9.61], [2.744, 3.464, 5.34], [8.448, 7.494, 6.566], [8.871, 7.6, 12.675], [5.697, 8.642, 15.585], [3.612, 7.319, 6.296], [3.904, 8.253, 13.902], [7.721, 10.218, 5.828], [0.664, 5.128, 5.648], [2.115, 6.365, 8.345], [6.062, 6.389, 8.035], [0.436, 3.046, 11.207], [2.249, 4.91, 5.888], [8.604, 1.15, 8.121], [9.87, 1.815, 5.664], [3.022, 3.347, 10.615], [10.188, 8.791, 10.023], [8.679, 6.746, 10.102], [9.361, 3.34, 5.326], [0.924, 1.578, 5.199], [7.606, 2.42, 7.936], [9.434, 7.773, 7.844], [8.337, 8.736, 5.526], [9.909, 7.403, 9.294], [4.711, 6.505, 7.175], [5.675, 2.491, 11.148], [7.852, 10.403, 7.44], [8.693, 10.026, 11.881], [9.651, 4.77, 6.07], [9.295, 4.494, 7.643], [0.686, 6.44, 9.097], [6.132, 10.405, 5.482], [3.072, 6.178, 5.24], [9.8, 5.254, 11.832], [4.128, 8.732, 5.71], [7.008, 7.414, 7.26], [8.808, 6.131, 5.736], [6.715, 4.896, 8.024], [2.352, 7.602, 7.306], [9.966, 4.813, 16.977], [8.712, 0.802, 5.084], [2.861, 9.302, 11.672], [2.51, 1.845, 7.395], [9.022, 0.735, 9.621], [7.158, 5.748, 11.991], [1.935, 6.95, 12.692], [9.554, 1.907, 22.863], [4.266, 7.199, 18.858], [9.27, 10.463, 18.742], [2.92, 7.193, 17.103], [2.458, 10.295, 16.546], [9.523, 3.658, 20.909], [10.395, 1.943, 15.446], [8.538, 3.057, 12.489], [1.869, 8.893, 22.937], [7.849, 0.381, 16.587], [7.597, 4.042, 18.118], [2.166, 3.913, 13.111], [5.678, 5.395, 21.393], [9.557, 8.899, 22.873], [9.521, 10.646, 20.917], [5.517, 5.548, 19.369], [6.798, 3.648, 21.097], [4.308, 1.899, 22.875], [9.526, 7.157, 20.907], [5.362, 1.914, 19.283], [1.553, 7.151, 21.108], [3.725, 3.388, 18.817], [10.581, 10.394, 17.204], [10.662, 2.071, 18.742], [4.309, 8.89, 22.863], [8.267, 7.148, 22.489], [2.843, 1.562, 18.603], [10.934, 5.403, 21.394], [7.452, 2.733, 15.781], [8.41, 6.978, 15.99], [8.262, 3.653, 22.489], [4.274, 7.128, 20.915], [7.576, 8.784, 16.359], [4.211, 10.569, 18.856], [10.934, 8.898, 21.406], [4.268, 10.652, 20.918], [4.269, 3.639, 20.909], [4.307, 5.386, 22.869], [10.934, 1.9, 21.401], [1.867, 1.901, 22.931], [1.864, 5.401, 22.927], [8.265, 10.65, 22.497], [6.701, 2.057, 17.526], [5.132, 2.92, 13.745], [1.546, 3.65, 21.111], [3.018, 10.646, 22.506], [7.118, 8.896, 22.921], [1.547, 10.648, 21.123], [9.444, 3.689, 18.798], [4.363, 6.966, 15.569], [7.113, 5.399, 22.918], [10.773, 9.06, 19.287], [9.554, 5.407, 22.86], [1.509, 5.488, 17.73], [8.551, 1.369, 14.994], [5.169, 0.613, 17.096], [8.184, 1.737, 18.838], [3.017, 7.142, 22.5], [1.368, 8.861, 17.645], [8.102, 8.971, 18.219], [5.677, 1.9, 21.399], [10.796, 5.19, 19.294], [7.115, 1.906, 22.922], [7.001, 1.2, 13.509], [5.539, 6.662, 17.156], [5.685, 8.894, 21.396], [1.283, 1.68, 16.904], [6.793, 10.649, 21.112], [2.0, 3.62, 17.448], [3.018, 3.646, 22.498], [6.799, 7.145, 21.098], [3.036, 5.397, 19.001], [5.465, 5.912, 14.346], [3.889, 0.598, 15.761], [2.944, 2.165, 15.494], [6.201, 5.068, 17.763], [5.061, 3.633, 17.306], [1.536, 5.575, 13.834], [8.493, 9.566, 14.518], [3.605, 3.588, 14.525], [6.051, 6.796, 12.934], [5.26, 9.229, 14.167], [10.893, 7.164, 16.884], [5.532, 1.407, 13.924], [6.717, 2.958, 12.601], [2.966, 5.299, 15.097], [6.507, 8.646, 13.04], [2.932, 8.95, 18.911], [5.412, 8.871, 19.232], [4.713, 0.189, 14.205], [10.467, 5.851, 14.631]]}, "run_times": ["melt and quench of 2 cells with the learned potential PET-MAD, 64 runs (163 atoms): 2,956 to 6,486 s each on 4 vCPUs (AMD EPYC).", "r²SCAN relaxation, 128 runs (163 atoms): 114 to 1,093 s each on 16 vCPUs (AMD EPYC, Intel Xeon).", "HSE06 single point, 4 runs (163 atoms): 380 to 1,127 s each on 16 vCPUs (AMD EPYC, Intel Xeon)."]}